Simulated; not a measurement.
{"formula": "Sr2RhTeO6", "space_group": "C2/m", "property": "band gap and magnetic moments under pressure", "method": {"name": "r²SCAN, from cells of slightly less and more volume with the shape and atoms relaxed, at 0 K", "program": "dft", "known_error": "In our tests of r²SCAN on nine mostly stiff crystals without moments, the gap's dE/d ln V was on average 1.0 eV from the measured one and its dE/dP 7 meV per GPa, though a soft crystal's error per GPa can be many times that, and those tests say nothing of a magnet's slopes."}, "notes": ["The slopes leave out spin–orbit coupling, which can change them.", "The remaining notes are on the crystal's structure and ground state.", "The magnetic orders were compared without spin–orbit coupling, which is strong on Rh, and can change which is lowest.", "r²SCAN can choose the wrong magnetic order, or give one to a crystal that really has none."], "caution": "Some of these results are doubtful; see the notes after them.", "structure": {"cell": {"a": 10.849, "b": 5.404, "c": 4.955, "beta": 108.2}, "sites": [["Sr", "4i", 0.2284, 0, 0.7164], ["Rh", "2a", 0, 0, 0], ["Te", "2d", 0, 0.5, 0.5], ["O", "4i", 0.3293, 0, 0.2347], ["O", "8j", 0.0722, 0.25, 0.3024]], "relaxed_in": "r²SCAN", "starting_structure": "a calculated one from the Alexandria database"}, "values": {"gap_slope_with_pressure_meV_per_GPa": 7.1, "gap_slope_with_log_volume_eV": -0.83, "least_direct_gap_slope_with_log_volume_eV": -0.96, "log_moment_slope_with_log_volume": 0.24, "hydrostatic_bulk_modulus_GPa": 116}, "ground_state": {"method": "r²SCAN", "program": "dft", "energy_above_hull_meV_per_atom": 87, "band_gap_eV": 0.64, "band_gap_with_spin_orbit_eV": 0.6, "magnetic_order": "antiferromagnetic"}, "notes_on_the_results": {"notes": ["With 2% less and more volume (steps of 0.02 in ln V), and the shape and atoms relaxed, in the same magnetic order, the pressure changes by +2.42 and −2.22 GPa, which is a bulk modulus of 116 GPa. Each 1% of volume changes a by 0.50%, b by 0.21% and c by 0.43%, and the angles too.", "The r²SCAN gap changes by +17 meV when squeezed and by −16 meV when stretched, so dE/d ln V is −0.83 eV and dE/dP is 7.1 meV per GPa.", "The least direct gap changes by +20 meV when squeezed and by −18 meV when stretched, so its dE/d ln V is −0.96 eV and its dE/dP is 8.2 meV per GPa.", "The integral of the spin density's size, which is 0.11 μB per atom, changes by −0.47% when squeezed and by +0.48% when stretched, so d ln m/d ln V is 0.24.", "A slope of under 1 eV in the volume is within the method's error, so even its sign is unsure.", "The remaining notes are on the crystal's structure and ground state.", "Without a U, the gap in r²SCAN of a compound with moments on an open d shell can be several times too narrow."]}, "run_times": {"this_property": ["r²SCAN relaxation in a fixed cell, 9 runs (20 atoms, 144 k-points, spin-polarised): from 28 s (2 steps) to 1.8 min (4 steps) on 16 vCPUs, summing to 7.7 min.", "r²SCAN single point with band energies, 3 runs (20 atoms, 144 k-points, bands at 70 k-points, spin-polarised): 23 to 33 s each on 16 vCPUs (AMD EPYC), summing to 82 s.", "Together these used 2.4 vCPU-hours."]}}